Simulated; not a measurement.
{"formula": "MoFeAs2", "space_group": "Pmc2_1", "property": "electric field gradients and quadrupole couplings", "method": {"name": "r²SCAN", "program": "dft", "known_error": "In our tests on 74 crystals, none a known magnet or with a U, 83 quadrupole couplings lay typically 10% from the measured ones, but small ones can be far off, and in four salts with nearly degenerate d orbitals Fe's Mössbauer splittings were mostly 1.6 to 3 times too large."}, "notes": ["The gradients are for atoms at rest. Vzz is the tensor's principal value of largest size. A coupling is the size of eQVzz/h, for the isotope's tabulated quadrupole moment Q (Stone, IAEA, INDC(NDS)-0833, 2021). A site's number counts its element's sites in the structure's order.", "The gradients are those of the magnetic state, whose order, uneven filling of the orbitals or slight distortion can give a site a gradient or an asymmetry that the structure's symmetry forbids. Where it makes a site's atoms differ, the largest is given. An NQR line leaves out the hyperfine field of that order, which would split it.", "The remaining notes are on the crystal's structure and ground state.", "r²SCAN puts the magnetic metals Cr, Fe and Co too low in energy beside many of their compounds, so one that has been made can seem unstable, most of all where that element is among its competing phases.", "r²SCAN can give a metal moments that are too large, or that the real one lacks, and can choose the wrong order."], "caution": "Some of these results are doubtful; see the notes after them.", "structure": {"cell": {"a": 3.38, "b": 6.21, "c": 5.859}, "sites": [["Mo", "2a", 0, 0.0658, 0], ["Fe", "2b", 0.5, 0.4341, 0.0188], ["As", "2a", 0, 0.3321, 0.317], ["As", "2b", 0.5, 0.1851, 0.6967]], "relaxed_in": "r²SCAN", "starting_structure": "a calculated one from the Alexandria database"}, "values": {"sites": {"Mo": {"Vzz_1e21_V_per_m2": 5.48, "asymmetry": 0.81, "isotope": "95Mo", "quadrupole_coupling_size_MHz": 2.92, "highest_NQR_line_MHz": 0.796}, "Fe": {"Vzz_1e21_V_per_m2": -3.81, "asymmetry": 0.68}, "As1": {"Vzz_1e21_V_per_m2": -11.4, "asymmetry": 0.02, "Vzz_axis": "towards a neighbouring Mo", "isotope": "75As", "quadrupole_coupling_size_MHz": 85.5, "highest_NQR_line_MHz": 42.7}, "As2": {"Vzz_1e21_V_per_m2": 6.29, "asymmetry": 0.89, "Vzz_axis": "at 80° to its shortest bond (to Fe)", "isotope": "75As", "quadrupole_coupling_size_MHz": 47.3, "highest_NQR_line_MHz": 26.6}}}, "ground_state": {"method": "r²SCAN", "program": "dft", "energy_above_hull_meV_per_atom": 70, "magnetic_order": "ferromagnetic"}, "notes_on_the_results": {"notes": ["By Löwdin's projections, As1's p orbital along the axis of Vzz holds 1.30 electrons, and the two across it 1.17 each on average; As2's p orbital along the axis of Vzz holds 1.16 electrons, and the two across it 1.21 each on average. These counts move charge from anions to cations, so they compare only between sites with like neighbours, and to about 0.03 electron. In our tests an imbalance of under 0.2 electron followed the gradient poorly.", "At Mo and Fe, a coarser mesh of k-points may change the gradient by up to a quarter, or by 0.04 × 10²¹ V/m² where it is small.", "Where the asymmetry is near 1, Vzz's sign and axis say little."]}, "run_times": {"this_property": ["r²SCAN single point with electric field gradients, 2 runs (8 atoms, spin-polarised): 98 s (1,584 k-points) and 3.8 min (3,060 k-points) on 16 vCPUs (AMD EPYC).", "r²SCAN single point (8 atoms, 768 k-points, spin-polarised): 64 s on 16 vCPUs (AMD EPYC).", "Together these used 1.7 vCPU-hours."]}}